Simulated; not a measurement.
{"material": "amorphous LaTaO₄ on 4H-SiC", "family": "amorphous insulators on GaN and silicon carbide", "design": {"channel": "4H-SiC", "host": "La", "guest": "Ta", "share": 0.5, "nitrogen": 0}, "what": "one cell of amorphous LaTaO₄", "formula": "La16Ta16O64", "method": "Quenched from the melt with the learned potential PET-MAD, which also gave the vibrations, and relaxed with its cell in r²SCAN (our DFT code). The gap with vibrations is from one snapshot, so its difference from the gap at rest is noisy. A gap is at Γ. It passes over one filled level for every 20 anions, and up to as many empty ones that are spread over fewer than ten atoms. The optical permittivity is from r²SCAN in VASP.", "check_against_measurements": {"summary": "Barriers for holes were compared with 18 photoemission values from three groups, mostly of simple oxides on GaN. A change of insulator within one group's values was 0.63 eV off, against 1.03 eV for predicting no change, but among the metal oxides alone it was hardly better than predicting no change. Barriers for electrons failed the same check (1.6 eV off, no better than no change), and oxynitrides, the interface's own dipole and the other properties are unchecked.", "properties": {"barrier for holes": {"bar": "missed, with an error in a change of 0.63 eV, where 0.5 was allowed and predicting no change gives 1.03", "least_change_taken_as_resolved": "0.65 eV"}}, "failed": {"barrier for electrons": "an error in a change of 1.63 eV, against a bar of 0.50 and 1.60 for predicting no change"}}, "known_limit": "Against 12 measured cases on GaN and SiC, ten of this method's conduction edges were within about 0.8 eV, as often high as low. MgO's was about 3 eV too low, and that of an oxide of Al and Ti 1.5 eV too high. So a change in the barrier for electrons between insulators was no better than predicting none.", "caveats": ["By our own rule, a cell is partly crystallised if its cations' strongest Bragg peak is over half a perfect crystal's. Glassy ones have 0.15 to 0.4 of it, and some lie between.", "The hybrid's gaps of these glasses can miss those of real films by about 2 eV either way. Silica's is 9.9 eV against a measured 8.9 (Afanas'ev and Stesmans, 2000), and MgO's barriers on GaN are 2.3 eV for holes and 0.1 for electrons, against a measured 1.2 and 2.8 (Supardan and colleagues, 2019)."], "quench_ps": 13.8, "partly_crystallised": false, "density_g_cm3": 7.252, "optical_permittivity_zz": 4.152, "gap_ev": {"r2scan": 4.218, "hse06": 5.319, "dielectric_dependent_pbe0": 6.003, "dielectric_dependent_pbe0_with_vibrations": 5.765}, "cations": {"La": {"anions_around": 7.875, "median_bond_angstrom": 2.513}, "Ta": {"anions_around": 6.0, "median_bond_angstrom": 1.987}}, "largest_force_left_ev_angstrom": 0.031, "structure_from_learned_potential": {"lattice_angstrom": [[11.319, 0.0, 0.0], [0.0, 11.319, 0.0], [0.0, 0.0, 11.319]], "sites_fractional": [["La", 0.2836, 0.4887, 0.286], ["O", 0.2891, 0.5117, 0.7824], ["La", 0.9317, 0.7264, 0.863], ["O", 0.7483, 0.7517, 0.4088], ["O", 0.8621, 0.2075, 0.1405], ["O", 0.3276, 0.3123, 0.3924], ["La", 0.1258, 0.8188, 0.309], ["La", 0.4882, 0.6001, 0.7158], ["Ta", 0.403, 0.9922, 0.5765], ["La", 0.9734, 0.3879, 0.4762], ["Ta", 0.9438, 0.5788, 0.1755], ["Ta", 0.7937, 0.3594, 0.1988], ["Ta", 0.9582, 0.0522, 0.4824], ["O", 0.8394, 0.756, 0.6738], ["O", 0.8472, 0.5513, 0.8208], ["O", 0.9484, 0.702, 0.2885], ["O", 0.8829, 0.1774, 0.4096], ["O", 0.8657, 0.9802, 0.0627], ["La", 0.1961, 0.6213, 0.5666], ["O", 0.1471, 0.4804, 0.4279], ["O", 0.2769, 0.6864, 0.3679], ["O", 0.8684, 0.5699, 0.4977], ["O", 0.6631, 0.5183, 0.6258], ["O", 0.1091, 0.5412, 0.1549], ["O", 0.9034, 0.6913, 0.0583], ["O", 0.4561, 0.9173, 0.0589], ["La", 0.6614, 0.5572, 0.4162], ["O", 0.3211, 0.1291, 0.5397], ["O", 0.5255, 0.2779, 0.5639], ["Ta", 0.1577, 0.4075, 0.7811], ["O", 0.0354, 0.2672, 0.812], ["O", 0.9097, 0.9642, 0.3022], ["O", 0.1055, 0.012, 0.4205], ["O", 0.5653, 0.0066, 0.5665], ["O", 0.7687, 0.1303, 0.6231], ["La", 0.6593, 0.1713, 0.4466], ["O", 0.2563, 0.3075, 0.1678], ["O", 0.117, 0.4684, 0.9298], ["O", 0.7153, 0.3499, 0.3498], ["O", 0.3446, 0.8164, 0.9227], ["Ta", 0.3699, 0.3209, 0.55], ["O", 0.2214, 0.7662, 0.1112], ["O", 0.511, 0.6994, 0.4846], ["O", 0.481, 0.6241, 0.2601], ["La", 0.756, 0.8315, 0.2062], ["O", 0.3302, 0.9166, 0.2474], ["O", 0.115, 0.9184, 0.7058], ["La", 0.2698, 0.6057, 0.9806], ["O", 0.3804, 0.4849, 0.554], ["O", 0.9467, 0.4184, 0.2748], ["Ta", 0.8772, 0.2001, 0.7348], ["O", 0.6682, 0.3417, 0.0956], ["O", 0.5077, 0.1668, 0.0646], ["O", 0.6516, 0.7555, 0.0307], ["O", 0.3171, 0.0892, 0.1179], ["O", 0.6257, 0.9637, 0.8953], ["O", 0.6602, 0.0326, 0.1826], ["La", 0.6042, 0.534, 0.0441], ["O", 0.8629, 0.9267, 0.5286], ["O", 0.3175, 0.7427, 0.6856], ["O", 0.0689, 0.1797, 0.216], ["O", 0.1057, 0.9618, 0.1474], ["Ta", 0.3651, 0.2615, 0.0485], ["O", 0.5482, 0.8697, 0.283], ["Ta", 0.8809, 0.7349, 0.5123], ["Ta", 0.5359, 0.8192, 0.9299], ["Ta", 0.2753, 0.9167, 0.0648], ["O", 0.7732, 0.2863, 0.8402], ["La", 0.7117, 0.1323, 0.9963], ["O", 0.3524, 0.8804, 0.4731], ["O", 0.0706, 0.482, 0.6675], ["La", 0.1749, 0.1128, 0.7603], ["O", 0.6107, 0.4657, 0.8449], ["La", 0.0576, 0.3281, 0.0692], ["La", 0.7154, 0.9374, 0.7029], ["O", 0.8463, 0.3508, 0.6406], ["O", 0.4162, 0.421, 0.0488], ["Ta", 0.4944, 0.022, 0.1963], ["O", 0.1335, 0.7158, 0.8508], ["O", 0.3499, 0.9767, 0.7324], ["O", 0.0097, 0.1442, 0.6164], ["O", 0.4722, 0.1149, 0.3305], ["O", 0.8585, 0.0617, 0.8239], ["O", 0.2641, 0.2547, 0.9189], ["Ta", 0.9651, 0.0507, 0.1746], ["O", 0.2517, 0.2982, 0.6759], ["O", 0.047, 0.7539, 0.5006], ["O", 0.7584, 0.5464, 0.2176], ["Ta", 0.7476, 0.4456, 0.7522], ["Ta", 0.2315, 0.8392, 0.7889], ["La", 0.2466, 0.1311, 0.3138], ["O", 0.5719, 0.7857, 0.7679], ["O", 0.4745, 0.6458, 0.9307], ["O", 0.888, 0.4432, 0.0668], ["O", 0.1931, 0.9729, 0.9237], ["Ta", 0.4361, 0.7588, 0.3535]]}, "structure_after_r2scan": {"lattice_angstrom": [[11.181, 0.076, -0.14], [0.076, 11.506, 0.003], [-0.14, 0.003, 10.933]], "sites_fractional": [["La", 0.3026, 0.4855, 0.2907], ["O", 0.2802, 0.5289, 0.7763], ["La", 0.9305, 0.5963, 0.8437], ["O", 0.7511, 0.7479, 0.4096], ["O", 0.8701, 0.2216, 0.138], ["O", 0.3833, 0.3081, 0.3865], ["La", 0.1248, 0.8285, 0.3121], ["La", 0.481, 0.6258, 0.6949], ["Ta", 0.4229, 0.0041, 0.5687], ["La", 0.9717, 0.3688, 0.4693], ["Ta", 0.9623, 0.5809, 0.1665], ["Ta", 0.7936, 0.3749, 0.1853], ["Ta", 0.9608, 0.0349, 0.5041], ["O", 0.8445, 0.7205, 0.6852], ["O", 0.743, 0.5104, 0.8402], ["O", 0.9455, 0.7047, 0.2763], ["O", 0.8833, 0.1409, 0.3868], ["O", 0.8595, 0.9981, 0.1014], ["La", 0.1894, 0.6023, 0.5655], ["O", 0.1578, 0.4467, 0.4333], ["O", 0.2761, 0.6866, 0.3696], ["O", 0.8743, 0.5581, 0.4901], ["O", 0.6443, 0.5168, 0.6069], ["O", 0.1296, 0.5607, 0.1608], ["O", 0.9153, 0.6772, 0.0333], ["O", 0.4498, 0.9326, 0.0541], ["La", 0.6606, 0.5611, 0.4018], ["O", 0.3339, 0.1477, 0.5531], ["O", 0.5569, 0.2887, 0.5917], ["Ta", 0.1723, 0.4086, 0.7902], ["O", 0.031, 0.269, 0.8213], ["O", 0.9276, 0.9419, 0.3272], ["O", 0.115, 0.0158, 0.4405], ["O", 0.5878, 0.0124, 0.5876], ["O", 0.8089, 0.1027, 0.6075], ["La", 0.6707, 0.1635, 0.4417], ["O", 0.2545, 0.3073, 0.1735], ["O", 0.1159, 0.4767, 0.9357], ["O", 0.729, 0.3462, 0.3431], ["O", 0.3321, 0.8286, 0.9162], ["Ta", 0.3965, 0.3263, 0.554], ["O", 0.1958, 0.7938, 0.1006], ["O", 0.5172, 0.7043, 0.4805], ["O", 0.4749, 0.6266, 0.252], ["La", 0.7683, 0.8338, 0.2036], ["O", 0.3314, 0.9097, 0.2496], ["O", 0.1063, 0.9464, 0.6842], ["La", 0.2581, 0.6332, 0.9794], ["O", 0.3902, 0.4887, 0.5382], ["O", 0.9515, 0.4313, 0.2652], ["Ta", 0.8829, 0.2039, 0.7367], ["O", 0.6725, 0.3463, 0.0714], ["O", 0.5098, 0.1737, 0.0822], ["O", 0.6414, 0.7545, 0.0358], ["O", 0.3215, 0.0959, 0.1322], ["O", 0.6335, 0.962, 0.91], ["O", 0.6591, 0.0537, 0.2237], ["La", 0.6026, 0.5353, 0.015], ["O", 0.8815, 0.9008, 0.5526], ["O", 0.2973, 0.7518, 0.6699], ["O", 0.0626, 0.2066, 0.259], ["O", 0.1059, 0.0015, 0.1689], ["Ta", 0.3702, 0.2711, 0.0567], ["O", 0.5532, 0.8629, 0.2687], ["Ta", 0.8845, 0.7197, 0.5177], ["Ta", 0.5304, 0.8271, 0.9297], ["Ta", 0.267, 0.9353, 0.061], ["O", 0.7391, 0.2611, 0.8231], ["La", 0.7134, 0.1341, 0.0026], ["O", 0.3698, 0.885, 0.4747], ["O", 0.057, 0.4757, 0.6844], ["La", 0.1924, 0.1254, 0.7404], ["O", 0.5276, 0.4261, 0.8034], ["La", 0.0594, 0.3127, 0.0664], ["La", 0.7429, 0.9255, 0.7224], ["O", 0.8227, 0.3369, 0.6315], ["O", 0.4183, 0.426, 0.0686], ["Ta", 0.4944, 0.0195, 0.2098], ["O", 0.1171, 0.729, 0.8331], ["O", 0.3524, 0.9768, 0.7202], ["O", 0.0182, 0.1714, 0.6055], ["O", 0.4691, 0.0816, 0.3683], ["O", 0.8637, 0.073, 0.8371], ["O", 0.2651, 0.273, 0.9171], ["Ta", 0.9571, 0.0722, 0.2202], ["O", 0.264, 0.3185, 0.6707], ["O", 0.0515, 0.7398, 0.5018], ["O", 0.751, 0.5442, 0.1959], ["Ta", 0.6738, 0.4028, 0.7304], ["Ta", 0.2125, 0.8498, 0.7733], ["La", 0.2448, 0.1396, 0.3282], ["O", 0.5735, 0.7986, 0.7639], ["O", 0.4653, 0.6568, 0.9171], ["O", 0.9045, 0.4463, 0.0469], ["O", 0.1897, 0.9952, 0.9157], ["Ta", 0.4322, 0.7625, 0.3465]]}, "run_times": ["r²SCAN and HSE06 on the channel's crystal in our DFT code (8 atoms): 8 s on 16 vCPUs (Intel Xeon).", "melt, quench and vibrations of the glass with PET-MAD, 6 runs (96 atoms): 707 to 2,110 s each on 4 vCPUs (AMD EPYC, Intel Xeon).", "r²SCAN relaxation of the glass in our DFT code, 6 runs (96 atoms): 249 to 568 s each on 16 vCPUs (AMD EPYC).", "levels of the glass in our DFT code, once with HSE06 and twice with dielectric-dependent PBE0, 6 runs (96 atoms): 239 to 573 s each on 16 vCPUs (AMD EPYC, Intel Xeon).", "melt and quench of the insulator on the channel with PET-MAD, 10 runs (270 atoms): 1,051 to 1,424 s each on 16 vCPUs (AMD EPYC).", "r²SCAN relaxation of the stack in our DFT code, 10 runs (366 atoms): 294 to 514 s each on 16 vCPUs (AMD EPYC, Intel Xeon)."]}